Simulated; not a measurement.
{"property": "formation energy and charge levels of a defect in a 2D semiconductor or insulator", "host": "monolayer GaS (GaSe type)", "formula": "GaS", "defect": "an adatom of Ga", "symbol": "Ga_ad", "series": ["Adatoms on monolayer GaS, with what is put in changing", "Monolayers with Ga as an adatom, with the host changing"], "method": "Plane-wave PAW DFT in our DFT code, on a free-standing monolayer that repeats only in its plane, with no symmetry and no vibrations. r²SCAN+rVV10 made 93 rough relaxations in a cell of 48 sites at one k-point, from different sites, remade bonds, random moves and net spins, and from the lowest neutral shapes among 120 relaxations in the learned potential PET-MAD and in another. r²SCAN+rVV10 relaxed the lowest few at each charge in the main cell of 144 sites at Γ, and HSE06, which has no dispersion here, relaxed the lowest few of those, and each charge's shape at the next. r²SCAN+rVV10 also tried HSE06's lowest. rev-vdW-DF2 relaxed only r²SCAN+rVV10's lowest, or failing that HSE06's. Each of these three functionals has its own lattice, which is held. Forces were brought under 0.025 eV/Å. The charges from −2 to +2 were tried. The screened hybrid is a single point on HSE06's structure. It is r²SCAN with a share of exact exchange that follows the sheet's calculated screening, from 15% at short range to 100% at long range. Spin–orbit coupling is only in the values that name it, which are single points with any moment along the normal. Each listed charge's lowest state in the main cell was tested by our DFT code's search for lower electronic states. A charged cell is corrected to a lone defect by our own form of the dielectric-slab correction (after Komsa and others, Phys. Rev. X 4, 031044), with r²SCAN+rVV10's static polarisabilities and the far atoms' potentials.", "lab_check_and_known_error": "This kind missed its lab check for levels, sites and ionisation energies, and passed it for the type of doping. The levels were measured by tunnelling in Mo and W dichalcogenides on substrates, while these sheets are free, and are themselves uncertain by 0.1 to 0.35 eV. With spin–orbit shifts added, HSE06's one-electron levels missed 21 measured depths by 0.30 eV on average (14% of the gap, against a mark of 10%), mostly by being shallower, and ordered 87% of clearly different pairs rightly. Its charge transition levels missed 12 by 0.29 eV (15%), the screened hybrid's by 0.27 (14%), and both ordered only 55% rightly. HSE06 had the measured type of doping in 24 of 26 cases, and the site, shape or spin in 10 of 14, some of them measured on thicker crystals, and two hosts' ionisation energies missed by 3% on average. Before doubtful measurements were set aside those were 25 of 29, 10 of 15 and, for three hosts, 6%. No formation energy was checked against a measurement. In r²SCAN+rVV10, and mostly in Mo and W dichalcogenides, a cell about twice as large moved formation energies and levels by 0.02 eV on average (under 1% of the mean energy or gap), though a shallow carrier's can move by 0.2. In that functional VASP repeated 49 formation energies to 0.02 eV on average (0.7% of their mean size), and 99 levels to under 0.01 eV (0.3% of the gap). In 59 cases from across this kind, a search with three times the starts found an HSE06 state that was over 0.1 eV lower (4% of a typical gap) at 10 of 195 charges, by up to 0.85 eV, though at none in a Mo or W dichalcogenide.", "definitions": "A defect counts as named while its guests stay near their sites and no other atom leaves its own by most of a bond. Other defects of the same atoms, such as swaps, weren't searched in full. Charge transition levels are thermodynamic, between the lowest shapes and spins found at each charge, and include the weakly screened energy of charging a sheet in vacuum. Of the band gaps, only the screened hybrid's and G₀W₀'s have that energy too, so a level just beyond another method's edge (a negative depth) can be inside a free sheet's gap. The screened hybrid's depths can be a few tenths of an eV too large, as its gap is mostly wider than G₀W₀'s and lacks spin–orbit coupling. A substrate or a dielectric would narrow the gap, and make donors and acceptors shallower. A carrier spreads over the cell if its mean weight on the outer half of the atoms is over 60% of that on all. A charge that is only such a carrier isn't counted, and a method that doesn't hold a charge has no value for its levels. A defect that is positive at mid-gap acts as a donor, and one that is negative as an acceptor, while a neutral one may still be a deep trap. There two charges are given where a level lies within 0.1 eV, and a neutral defect's spread carrier counts as given up. The screening length is 2π times the in-plane polarisability. One-electron levels are Kohn–Sham eigenvalues above that method's valence band, aligned by the far atoms with no charge correction. They're among the ten bands on either side of the last filled one, less those that spread over the cell. Without spin or spin–orbit coupling each holds two electrons. HSE06's solid reservoirs have r²SCAN+rVV10's cells, which are scaled to its own minimum unless they hold layers, chains or molecules. In a limit that is rich in one of the host's elements, the monolayer sets the other's, and no further compound is considered. A method in which the monolayer is unstable against its elements has no such limits. Heights count from the bent sheet, and nearest atoms are in Å from the defect's middle, with z along the normal. Moments are Hirshfeld's. A small v is a vacancy.", "notes": ["At the charge +2, r²SCAN+rVV10 didn't hold a further hole at the defect.", "In r²SCAN+rVV10 the level to the charge -2 lies well inside the conduction band, and isn't listed."], "host_values": {"lattice_constants_Å": {"HSE06": [3.598], "r²SCAN+rVV10": [3.577], "rev-vdW-DF2": [3.61]}, "bonds_in_HSE06_Å": {"Ga–S": [2.33], "Ga–Ga": [2.46]}, "band_gap_eV": {"HSE06": 3.24, "screened hybrid": 4.29, "r²SCAN+rVV10": 2.81, "rev-vdW-DF2": 2.43, "r²SCAN+rVV10 with spin–orbit coupling": 2.8, "G₀W₀ from r²SCAN, on HSE06's structure": 4.25}, "valence_band_from_the_vacuum_eV": {"HSE06": -6.78, "screened hybrid": -7.34, "r²SCAN+rVV10": -6.49, "rev-vdW-DF2": -6.45, "r²SCAN+rVV10 with spin–orbit coupling": -6.49}, "static_screening_length_in_r²SCAN+rVV10_Å": 32.8, "carriers_trapped_by_the_perfect_sheet": {"about": "In the same cells and methods, the sheet with no defect was searched for a pair of holes or of electrons that traps itself, from joined atoms and broken bonds, and in HSE06 for a single carrier, from a few distortions. A positive depth means that they are lower trapped than in the band, and a negative one that the state is metastable. No barrier to trapping was calculated, and none of this was checked against a measurement.", "states": [{"carriers": "two electrons", "structure_in_HSE06": "Of the host's atoms, these have drawn together: Ga–Ga from 4.36 to 2.71 Å. Of the host's atoms, these have drawn apart: Ga–S from 2.33 to 3.26 Å and Ga–S from 2.33 to 3.27 Å.", "transition": "(0/-2)", "below_the_conduction_band_eV": {"HSE06": -0.64, "screened hybrid": -0.13, "r²SCAN+rVV10": -0.77}}, {"carriers": "a hole", "structure_in_HSE06": "No bond is made or broken. The largest moment is 0.12 μB, on Ga.", "transition": "(+1/0)", "above_the_valence_band_eV": {"HSE06": -0.27, "screened hybrid": 0.25}}, {"carriers": "two holes", "structure_in_HSE06": "Of the host's atoms, these have drawn apart: Ga–Ga from 2.46 to 4.32 Å.", "transition": "(+2/0)", "above_the_valence_band_eV": {"HSE06": -0.43, "screened hybrid": 0.01, "r²SCAN+rVV10": -0.83}}]}, "formation_energy_eV_per_formula_unit": {"HSE06": -1.55, "r²SCAN+rVV10": -1.46, "rev-vdW-DF2": -1.28}}, "formation_energy_when_neutral_eV": {"from solid Ga (Cmce)": {"HSE06": 2.1, "r²SCAN+rVV10": 2.24, "rev-vdW-DF2": 1.69}, "Ga-rich": {"HSE06": 2.1, "r²SCAN+rVV10": 2.24, "rev-vdW-DF2": 1.69}, "S-rich": {"HSE06": 3.64, "r²SCAN+rVV10": 3.71, "rev-vdW-DF2": 2.97}}, "energy_released_as_the_free_neutral_atom_joins_the_sheet_eV": {"HSE06": 0.55, "r²SCAN+rVV10": 0.79, "rev-vdW-DF2": 0.98}, "charge_with_the_Fermi_level_at_mid_gap": {"HSE06": "+1", "screened hybrid": "+1", "r²SCAN+rVV10": "+1", "rev-vdW-DF2": "+1"}, "charges_stable_within_the_gap": {"HSE06": [1, 0, -1], "screened hybrid": [1, 0, -1]}, "charge_transition_levels": [{"transition": "(+1/0)", "from_the_vacuum_eV": {"HSE06": -4.27, "screened hybrid": -4.3, "r²SCAN+rVV10": -4.35, "rev-vdW-DF2": -4.57, "r²SCAN+rVV10 with spin–orbit coupling": -4.35}, "above_the_valence_band_eV": {"HSE06": 2.51, "screened hybrid": 3.04, "r²SCAN+rVV10": 2.14, "rev-vdW-DF2": 1.88, "r²SCAN+rVV10 with spin–orbit coupling": 2.14}, "below_the_conduction_band_eV": {"HSE06": 0.73, "screened hybrid": 1.26, "r²SCAN+rVV10": 0.67, "rev-vdW-DF2": 0.55, "r²SCAN+rVV10 with spin–orbit coupling": 0.67}}, {"transition": "(0/-1)", "from_the_vacuum_eV": {"HSE06": -4.14, "screened hybrid": -4.21, "r²SCAN+rVV10": -4.12, "rev-vdW-DF2": -4.29, "r²SCAN+rVV10 with spin–orbit coupling": -4.12}, "above_the_valence_band_eV": {"HSE06": 2.63, "screened hybrid": 3.12, "r²SCAN+rVV10": 2.37, "rev-vdW-DF2": 2.16, "r²SCAN+rVV10 with spin–orbit coupling": 2.37}, "below_the_conduction_band_eV": {"HSE06": 0.6, "screened hybrid": 1.17, "r²SCAN+rVV10": 0.43, "rev-vdW-DF2": 0.27, "r²SCAN+rVV10 with spin–orbit coupling": 0.43}}], "agreement_of_the_methods": "HSE06, r²SCAN+rVV10 and rev-vdW-DF2 agree on the sign of the formation energy from the elements, and span 0.55 eV, or 25% of the largest. HSE06, screened hybrid, r²SCAN+rVV10 and rev-vdW-DF2 agree on its charge at mid-gap. From the vacuum, the 4 functionals' (+1/0) levels span 0.30 eV, or 9% of HSE06's gap. From the vacuum, the 4 functionals' (0/-1) levels span 0.17 eV, or 5% of HSE06's gap.", "states": [{"charge": 1, "method": "HSE06", "net_spin_μB": 0, "structure": "One Ga lies 2.07 Å beyond the sheet's outer plane of atoms, in line with a site of Ga along the normal, with 3 S at 2.91 Å and 1 Ga at 3.28 Å.", "Bader_charges_e": ["Ga +0.74"], "one_electron_levels_in_the_gap_eV": {"HSE06": ["3.08 (×3): empty, 65% on Ga, 35% on S"], "r²SCAN+rVV10 with spin–orbit coupling": ["2.63 (×4): empty", "2.66 (×2): empty"]}, "charge_correction_eV": 0.9, "nearest_atoms": ["Ga 0.00 0.00 4.30", "S 0.00 2.03 2.21", "S 1.76 -1.02 2.21", "S -1.76 -1.01 2.21", "Ga 0.00 0.00 1.02"], "next_states_found": [{"higher_by_eV": {"HSE06": 0.02}, "net_spin_μB": 0, "structure": "One Ga lies 2.03 Å beyond the sheet's outer plane of atoms, in a hollow, with 3 S at 2.90 Å."}]}, {"charge": 0, "method": "HSE06", "net_spin_μB": 1, "structure": "One Ga lies 2.04 Å beyond the sheet's outer plane of atoms, in a hollow, with 3 S at 2.76 and 2.88 (×2) Å.", "largest_moments_μB": ["Ga 0.21", "Ga 0.16", "Ga 0.11", "S 0.08"], "Bader_charges_e": ["Ga +0.61"], "one_electron_levels_in_the_gap_eV": {"HSE06": ["2.42: up, filled, 67% on Ga, 33% on S", "3.15 (×2): up, empty, 64% on Ga, 36% on S", "3.09: down, empty, 65% on Ga, 35% on S"], "r²SCAN+rVV10 with spin–orbit coupling": ["2.31: filled", "2.69 (×2): empty"]}, "nearest_atoms": ["Ga 0.00 0.00 4.35", "S -1.81 1.05 2.54", "S 1.64 1.12 2.27", "S -0.15 -1.98 2.27", "Ga 1.67 -0.96 1.19", "Ga -0.24 2.17 1.25", "Ga -2.00 -0.88 1.25"], "next_states_found": [{"higher_by_eV": {"HSE06": 0.11}, "net_spin_μB": 1, "structure": "One Ga lies 1.91 Å beyond the sheet's outer plane of atoms, in line with a site of Ga along the normal, with 1 S at 2.64 Å. Of the host's atoms, these have drawn apart: Ga–S from 2.33 to 2.86 Å."}]}, {"charge": -1, "method": "HSE06", "net_spin_μB": 0, "structure": "One Ga lies 0.97 Å sideways from a site of Ga, with 2 S at 2.33 and 2.40 Å and 2 Ga at 2.48 and 2.52 Å. From it, that site's other neighbours are 1 S at 3.20 Å. One Ga lies 2.01 Å beyond the sheet's outer plane of atoms, bridging two atoms, with 2 S at 2.56 and 2.65 Å. Of the host's atoms, these have drawn apart: Ga–S from 2.33 to 3.34 Å. The sheet bends by 0.2 Å across the cell.", "Bader_charges_e": ["Ga +0.67", "Ga +0.60"], "one_electron_levels_in_the_gap_eV": {"HSE06": ["0.02: filled, 65% on S, 35% on Ga", "0.12: filled, 64% on S, 36% on Ga", "0.37: filled, 56% on S, 44% on Ga", "1.39: filled, 65% on Ga, 35% on S"], "r²SCAN+rVV10 with spin–orbit coupling": ["0.02 (×2): filled", "0.12 (×2): filled", "0.39 (×2): filled", "1.29 (×2): filled"]}, "charge_correction_eV": 0.75, "nearest_atoms": ["Ga -1.36 0.16 1.32", "Ga 1.36 -0.16 4.42", "Ga -0.83 -0.52 -1.01", "S -0.27 1.26 3.05", "S -2.70 -1.54 2.34", "S 1.06 -1.69 2.28", "Ga -2.76 2.24 1.07", "S 2.95 1.41 2.32", "Ga 0.98 2.38 1.49", "Ga -4.53 -0.61 1.26", "Ga -2.58 -3.63 1.31", "Ga 2.84 -0.71 1.27"]}], "lowest_neutral_shapes_of_the_search": [{"method": "r²SCAN+rVV10, roughly, in the small cell", "above_the_lowest_eV": 0.0, "net_spin_μB": 1, "structure": "One Ga lies 1.97 Å beyond the sheet's outer plane of atoms, in a hollow, with 3 S at 2.80 (×2) and 2.82 Å."}, {"method": "r²SCAN+rVV10, roughly, in the small cell", "above_the_lowest_eV": 0.16, "net_spin_μB": 1, "structure": "One Ga lies 1.84 Å beyond the sheet's outer plane of atoms, in line with a site of Ga along the normal, with 1 S at 2.59 Å. Of the host's atoms, these have drawn apart: Ga–S from 2.33 to 2.91 Å."}], "run_times": ["r²SCAN+rVV10 single point in our DFT code (48 atoms): 14 s on 4 vCPUs (AMD EPYC).", "r²SCAN+rVV10 rough relaxations of the search, up to eight in turn, in our DFT code, 19 runs (49 atoms): 37 to 15,021 s each on 4 vCPUs (AMD EPYC, Intel Xeon).", "relaxations with a learned potential, and not DFT (49 atoms): 13 s on one shared H100.", "relaxations with the learned potential PET-MAD, and not DFT (49 atoms): 99 s on 16 vCPUs (AMD EPYC).", "r²SCAN+rVV10 single point in our DFT code, 5 runs (144 to 145 atoms): 38 to 66 s each on 16 vCPUs (AMD EPYC).", "r²SCAN+rVV10 relaxation in our DFT code, 11 runs (145 atoms): 47 to 987 s each on 16 vCPUs (AMD EPYC).", "HSE06 single point in our DFT code (144 atoms): 14 s on one H200.", "HSE06 relaxation in our DFT code, 6 runs (145 atoms): 13 to 28 s each on one H200.", "HSE06 relaxation in our DFT code, 3 runs (145 atoms): 12 to 34 s each on one H100.", "HSE06 search for a lower electronic state in our DFT code, 3 runs (145 atoms): 35 to 43 s each on one H200.", "HSE06 search for a lower electronic state in our DFT code (145 atoms): 1,235 s on 16 vCPUs (AMD EPYC).", "r²SCAN+rVV10 search for a lower electronic state in our DFT code, 4 runs (145 atoms): 100 to 155 s each on 16 vCPUs (AMD EPYC).", "screened hybrid single point in our DFT code (144 atoms): 35 s on one H200.", "screened hybrid single point with a search for a lower electronic state in our DFT code, 3 runs (145 atoms): 44 to 105 s each on one H200.", "rev-vdW-DF2 single point in our DFT code (144 atoms): 43 s on 16 vCPUs (AMD EPYC).", "rev-vdW-DF2 relaxation with a search for a lower electronic state in our DFT code, 3 runs (145 atoms): 49 to 145 s each on 16 vCPUs (AMD EPYC).", "r²SCAN+rVV10 spin–orbit single point in our DFT code (144 atoms): 12 s on one H200.", "r²SCAN+rVV10 spin–orbit single point with a search for a lower electronic state in our DFT code, 2 runs (145 atoms): 14 to 19 s each on one H200.", "r²SCAN+rVV10 spin–orbit single point with a search for a lower electronic state in our DFT code (145 atoms): 37 s on one H100."]}